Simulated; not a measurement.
{"formula": "MgZrNi2Bi2", "space_group": "I-42d", "property": "infrared spectrum", "method": {"name": "r²SCAN, from the harmonic vibrations at Γ and the Born charges", "program": "dft", "known_error": "In our tests of r²SCAN on 200 measured infrared and Raman lines of 41 crystals, half of the frequencies were within 1.6% and nine in ten within 7%, soft ones worst, but no intensity was compared with a measurement."}, "notes": ["By symmetry, the optical modes are 2A1 + 4B1, seen in Raman spectra alone; 4B2 + 10E, seen in both Raman and infrared spectra; and 3A2, seen in neither.", "Only a few kinds of bond are examined in naming a mode's motion, so it may also stretch others.", "The lines are at their harmonic, transverse frequencies. Stability away from Γ wasn't calculated. Intensities are areas, averaged over directions and for a mole of the formula as it's written. A relative one has the largest as 100, and is null where symmetry forbids the line. Brackets give the direction of the field that is absorbed. Only the main shares of the kinetic energy are given.", "The values leave out spin–orbit coupling.", "The remaining notes are on the crystal's structure and ground state.", "Without spin–orbit coupling, the gap in r²SCAN of a compound of Pb, Bi or Po can be far wider than the real one, as it is in PbTe and Bi₂Te₃."], "caution": "Some of these results are doubtful; see the notes after them.", "structure": {"cell": {"a": 6.218, "c": 12.434}, "sites": [["Mg", "4a", 0, 0, 0], ["Zr", "4b", 0, 0, 0.5], ["Ni", "8d", 0.2651, 0.25, 0.125], ["Bi", "8c", 0, 0, 0.2447]], "relaxed_in": "r²SCAN", "starting_structure": "a calculated one from the Open Quantum Materials Database"}, "values": {"infrared_active_lines": 14, "strongest_line_cm-1": null}, "ground_state": {"method": "r²SCAN", "program": "dft", "energy_above_hull_meV_per_atom": 0, "magnetic_order": "none"}, "notes_on_the_results": {"notes": ["In r²SCAN the gap is only 0.28 eV, under the 0.3 eV that we ask of an infrared spectrum. So the spectrum's numbers are only as calculated, and none but the number of lines counts as a value.", "The second strongest line, at 215 cm⁻¹, is 83% as strong as the strongest, so a small error could make them change places.", "The Born charges, as means over directions and each element's atoms, are 2.43 for Mg, 2.00 for Zr, −2.76 for Ni and 0.55 for Bi. A line's dipole needn't follow from the mean Born charges, since their principal values run from −3.44 to −2.04 for Ni and from 0.28 to 0.81 for Bi."]}, "run_times": {"this_property": ["r²SCAN DFPT Γ-point phonons, permittivity and Born charges with their ground state (12 atoms, 144 k-points, 10×10×10 k-mesh for the density and further k-points of its own for the field's response): 2.4 min on 16 vCPUs (Intel Xeon)."]}}